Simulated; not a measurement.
{"formula": "CsMgCrF6", "space_group": "P312", "property": "electric field gradients and quadrupole couplings", "method": {"name": "r²SCAN+U (U = 1 eV on Cr)", "program": "dft", "known_error": "In our tests on 74 crystals, none a known magnet or with a U, 83 quadrupole couplings lay typically 10% from the measured ones, but small ones can be far off, and in four salts with nearly degenerate d orbitals Fe's Mössbauer splittings were mostly 1.6 to 3 times too large."}, "notes": ["The gradients are for atoms at rest. Vzz is the tensor's principal value of largest size. A coupling is the size of eQVzz/h, for the isotope's tabulated quadrupole moment Q (Stone, IAEA, INDC(NDS)-0833, 2021).", "The gradients are those of the magnetic state, whose order, uneven filling of the orbitals or slight distortion can give a site a gradient or an asymmetry that the structure's symmetry forbids. Where it makes a site's atoms differ, the largest is given. An NQR line leaves out the hyperfine field of that order, which would split it.", "The remaining notes are on the crystal's structure and ground state.", "In our tests on five chlorides and bromides, the gap in r²SCAN with a U was up to 1.5 eV too narrow. We have tested no fluoride, whose gap may be several eV too narrow.", "r²SCAN+U can choose the wrong magnetic order, or give one to a crystal that really has none."], "caution": "The crystal's structure or ground state is in some doubt; see the notes after the results.", "structure": {"cell": {"a": 5.239, "c": 6.565}, "sites": [["Cs", "1a", 0, 0, 0], ["Mg", "1d", "1/3", "2/3", 0.5], ["Cr", "1f", "2/3", "1/3", 0.5], ["F", "6l", 0.3834, 0.0108, 0.3374]], "relaxed_in": "r²SCAN+U (U = 1 eV on Cr)", "starting_structure": "a calculated one from the Alexandria database"}, "values": {"sites": {"Cs": {"Vzz_1e21_V_per_m2": -14.1, "asymmetry": 0.0, "isotope": "133Cs", "quadrupole_coupling_size_MHz": 1.17, "highest_NQR_line_MHz": 0.25}, "Mg": {"Vzz_1e21_V_per_m2": 0.55, "asymmetry": 0.0, "Vzz_axis": "along c", "isotope": "25Mg", "quadrupole_coupling_size_MHz": 2.65, "highest_NQR_line_MHz": 0.796}, "Cr": {"Vzz_1e21_V_per_m2": 0.75, "asymmetry": 0.0, "isotope": "53Cr", "quadrupole_coupling_size_MHz": 2.72, "highest_NQR_line_MHz": 1.36}, "F": {"Vzz_1e21_V_per_m2": 7.21, "asymmetry": 0.45}}}, "ground_state": {"method": "r²SCAN+U", "program": "dft", "energy_above_hull_meV_per_atom": 17, "magnetic_order": "ferromagnetic", "kind_of_order_is_decided_in_this_method": false}, "notes_on_the_results": {"notes": ["The remaining notes are on the crystal's structure and ground state.", "The magnetic order is undecided, since the lowest states are too close to rank with confidence."]}, "run_times": {"this_property": ["r²SCAN+U single point with electric field gradients (9 atoms, 294 k-points, spin-polarised): 47 s on 4 vCPUs (Intel Xeon)."]}}